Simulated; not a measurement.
{"formula": "Nb2Pd4Au3", "space_group": "C2/m", "property": "orbital make-up of the electronic states", "method": {"name": "r²SCAN, with Löwdin's projections of the states", "program": "our DFT code", "known_error": "In our tests on 61 crystals, our DFT code and VASP agreed within 0.05 eV on a centre and 1 point on a share nine times in ten, but another choice of orbitals often changes a share by 10 to 60% of itself, and typically moves a centre by 0.1 eV, or by 0.3 for an early metal's d and 0.7 for a metal's p."}, "notes": ["Our DFT code projects the states on free atoms' orbitals, made orthogonal by Löwdin's method, and our own script averages over energy, so counts and shares are approximate.", "A shell's centre is the mean energy of the middle 80% of its filled states, over all its element's atoms, and its marks are the means around their 10% and 90% points. Its count includes its share of the bonds, so a formally empty shell has one too.", "Energies are from the Fermi level, and states are counted down to −12 eV, or −17 for Nb 4d. A shell may have gaps between its marks, so its centre is a mean and needn't be a level. Weight in a distant band can pull a mark far out, and the centre too.", "Densities of states are of both spins, and are converged to about 5%, except beside narrow peaks and in dips. Those at the Fermi level are averaged over about 0.1 eV, so beside a steep edge they take in its tail.", "The rest of the states lies in shells that aren't named, such as most elements' outer s, or in no orbital, as between the atoms. Most metals' empty p shells aren't projected on, so their neighbours' counts and shares take in part of that weight.", "These states are calculated without spin–orbit coupling, which would split Au 5d."], "structure": {"cell": {"a": 8.913, "b": 3.951, "c": 8.618, "beta": 107.64}, "sites": [["Nb", "4i", 0.3305, 0, 0.777], ["Pd", "4i", 0.0009, 0, 0.6775], ["Pd", "4i", 0.332, 0, 0.1076], ["Au", "2a", 0, 0, 0], ["Au", "4i", 0.3313, 0, 0.4404]], "relaxed_in": "r²SCAN", "starting_structure": "a calculated one from the Alexandria database"}, "values": {"filled_shells": {"Nb 4d": {"electrons_per_atom": 4.1, "centre_eV": -2.99, "lower_mark_eV": -6.3, "upper_mark_eV": -0.5}, "Pd 4d": {"electrons_per_atom": 9.2, "centre_eV": -3.39, "lower_mark_eV": -5.7, "upper_mark_eV": -1.7}, "Au 5d": {"electrons_per_atom": 9.6, "centre_eV": -5.16, "lower_mark_eV": -6.5, "upper_mark_eV": -2.6}}, "states_at_the_fermi_level_per_eV_per_atom": 0.34, "mean_states_per_eV_per_atom_in_ranges_from_the_fermi_level": {"−1.5 to 0 eV": 0.52, "−0.3 to 0 eV": 0.38, "0 to 0.3 eV": 0.45, "0 to 1.5 eV": 0.81}, "shares_at_the_fermi_level_percent": {"Nb 4d": 54, "Pd 4d": 21, "Au 5d": 9, "the rest": 16}, "states_at_the_fermi_level_per_eV_per_atom_of_its_element": {"Nb 4d": 0.82, "Pd 4d": 0.16, "Au 5d": 0.093}}, "ground_state": {"method": "r²SCAN", "program": "our DFT code", "energy_above_hull_meV_per_atom": 16, "magnetic_order": "none"}, "notes_on_the_results": {"notes": ["Within 1.5 eV of the Fermi level the density of states, per eV and atom and averaged over about 0.1 eV, is highest (1.23) at +0.90 eV. Within 1.5 eV of the Fermi level it is lowest (0.33) at +0.05 eV."]}, "run_times": {"this_property": ["Our DFT code, r²SCAN single point with density of states (9 atoms, 500 k-points, 2,592-point k-mesh for the density of states): 38 s on 16 vCPUs (AMD EPYC)."]}}